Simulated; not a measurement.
{"material": "amorphous Zr₄₈Ti₂₁Ga₁₆Al₁₅ oxide", "family": "optical oxide films and glasses", "design": {"base": "Zr", "second": "Ga", "second_percent": 16, "third": "Ti", "third_percent": 21, "fourth": "Al", "fourth_percent": 15}, "nominal_atomic_percent": {"Al": 5.27, "Ga": 5.62, "O": 64.85, "Ti": 7.38, "Zr": 16.87}, "method": "One cell of this glass, which learned potentials quenched from the melt and DFT then relaxed. One cell's values scatter about the glass's. Springs kept the hot anions from pairing. So fast a quench leaves more disorder than a real glass has, and the composition may really crystallise or unmix. VASP then calculated the cells in r²SCAN+rVV10 at one k-point, without spin. A cell counts as relaxed if no force is over 0.15 eV/Å. A learned potential proposes how the ions follow a strain or a field, and directions in which it slides are pinned. That can leave one cell's modulus a fifth too high. The moduli are Voigt's averages, an upper bound. Neighbours are counted within 1.32 times the cation's usual distance to its three nearest anions, and their means are over the cations. The mean bond length averages each kind of bond's median. The formation energy is from the elements' crystals and molecules, whose runs had their own cutoff and k-meshes, with no correction. The electrons' responses are plain r²SCAN's. The spectrum is of independent electrons on a finer mesh, with the empty bands raised by HSE06's shift. Tauc's line is fitted where α is 30,000 to 200,000 per cm, and no gap is given where it ends well below the cells' lowest transitions. The index is at 633 nm, from ε∞ in a finite field, with that spectrum's dispersion.", "check_against_measurements": {"summary": "Against measurements on dense films and bulk glasses of oxides and oxynitrides, this method's mean error, and its root-mean-square error in a change, were: density 1% low and 5% (45 cases); Young's modulus 18% low and 21% (29 cases); index 1% high and 3% (34 cases); dielectric constant κ 3% low and 37% (76 cases); Tauc gap 13% low and 23% (31 cases, and 1 with no value). Over amorphous materials of all sorts, they were 1% high and 2% for 50 bond lengths, and 1% high and 13% for 53 coordination numbers. No formation energy or thermal conductivity was compared.", "properties": {"density": {"bar": "met", "least_change_taken_as_resolved": "12%"}, "Young's modulus": {"bar": "missed, with an error in a change of 21% (23% among films), against a bar of 11% and 64% for predicting no change", "least_change_taken_as_resolved": "26%"}, "refractive index": {"bar": "missed, with an error in a change of 4.1% among films, against a bar of 3.5% and 19% for predicting no change", "least_change_taken_as_resolved": "7%"}, "dielectric constant κ": {"bar": "missed, with an error in a change of 37% (45% among films), against a bar of 15% and 90% for predicting no change", "least_change_taken_as_resolved": "57%"}, "Tauc gap": {"bar": "missed, with an error in a change of 23%, against a bar of 9% and 39% for predicting no change", "least_change_taken_as_resolved": "26%"}, "mean bond length": {"bar": "missed, with an error in a change of 2.7% among films, against a bar of 2% and 22% for predicting no change", "least_change_taken_as_resolved": "4%"}, "mean coordination number": {"bar": "missed, with an error in a change of 13% (15% among films), against a bar of 10% and 69% for predicting no change", "least_change_taken_as_resolved": "17%"}}}, "known_limit": "In the comparison with measurements, five of nine films with much La or Zr had a calculated κ of 1.6 to 1.8 times the measured one, though two of LaLuO₃ had a third too little. So a rise in κ that comes from adding either may not be real.", "atoms_in_the_cell": {"Al": 5, "Ga": 5, "O": 65, "Ti": 8, "Zr": 17}, "density_g_per_cm3": 4.928, "youngs_modulus_gpa": 120.024, "mean_coordination": 5.771, "mean_bond_length_angstrom": 2.024, "formation_energy_ev_per_atom": -3.298, "bulk_modulus_gpa": 88.694, "shear_modulus_gpa": 47.088, "failures": [], "structure_from_the_learned_potential": {"cubic_cell_side_angstrom": 10.588, "positions_angstrom": {"Al": [[2.251, 2.707, 4.641], [6.107, 7.937, 8.071], [4.225, 3.427, 8.867], [4.304, 1.583, 6.843], [2.92, 8.844, 7.214]], "Ga": [[2.05, 5.893, 8.168], [8.746, 2.063, 2.019], [1.144, 2.928, 8.799], [3.6, 10.427, 4.825], [9.296, 9.521, 2.538]], "O": [[3.281, 10.194, 3.021], [8.604, 10.371, 5.554], [2.784, 8.826, 5.349], [0.643, 5.612, 1.84], [3.239, 0.077, 7.044], [8.804, 2.518, 5.743], [1.853, 3.808, 3.259], [5.678, 3.939, 9.853], [1.005, 1.502, 4.708], [8.797, 5.739, 3.468], [9.515, 7.409, 5.806], [1.257, 6.395, 4.15], [1.071, 1.1, 9.484], [6.656, 6.94, 6.587], [1.285, 6.74, 9.806], [8.678, 0.591, 3.044], [5.322, 9.617, 4.802], [5.898, 10.413, 2.305], [3.984, 7.578, 0.068], [8.777, 6.685, 0.968], [4.231, 7.396, 3.317], [7.99, 8.491, 3.218], [9.094, 7.664, 8.869], [3.919, 10.329, 0.426], [6.28, 7.712, 1.266], [6.716, 2.115, 4.165], [6.423, 4.315, 5.155], [9.078, 10.492, 8.662], [4.223, 4.728, 3.863], [2.837, 2.473, 8.119], [1.746, 7.351, 7.078], [6.426, 6.699, 9.346], [5.01, 3.309, 7.096], [2.551, 3.928, 5.863], [6.366, 9.225, 9.474], [0.314, 9.66, 6.544], [0.582, 4.721, 8.098], [9.043, 9.581, 0.697], [3.948, 6.184, 6.085], [9.772, 3.372, 2.712], [0.01, 2.299, 7.442], [3.643, 2.321, 10.46], [6.547, 6.658, 4.134], [8.962, 4.368, 9.951], [7.545, 2.319, 8.088], [4.91, 1.17, 8.55], [2.381, 8.154, 1.797], [1.086, 3.756, 10.498], [6.802, 1.123, 10.275], [6.3, 5.274, 1.776], [3.564, 5.121, 8.887], [4.436, 2.578, 2.305], [10.166, 4.744, 5.334], [0.964, 9.636, 0.436], [3.712, 1.694, 5.08], [4.586, 8.299, 7.311], [9.343, 1.734, 0.275], [7.145, 9.226, 7.222], [1.535, 1.29, 1.831], [3.421, 5.034, 1.215], [6.143, 1.078, 6.332], [2.488, 9.151, 8.94], [0.372, 9.345, 3.388], [7.056, 2.727, 1.559], [8.148, 4.621, 7.06]], "Ti": [[4.227, 4.514, 5.748], [2.177, 8.165, 10.494], [1.649, 10.099, 2.186], [10.096, 0.257, 10.164], [7.046, 2.821, 6.18], [9.815, 3.948, 6.863], [10.481, 4.815, 3.389], [7.509, 6.803, 2.517]], "Zr": [[5.295, 1.236, 1.019], [3.038, 0.543, 9.237], [5.104, 7.617, 5.292], [2.391, 3.095, 1.327], [7.839, 8.136, 10.368], [5.892, 3.743, 3.095], [5.164, 5.875, 0.081], [10.243, 0.953, 5.945], [6.995, 0.153, 4.352], [10.358, 5.55, 0.027], [2.804, 5.979, 2.872], [7.509, 3.072, 9.962], [9.098, 8.829, 7.235], [4.557, 8.807, 1.817], [0.874, 7.976, 5.241], [8.002, 5.943, 5.467], [6.797, 0.364, 8.332]]}}, "structure_relaxed_by_dft": {"cubic_cell_side_angstrom": 10.522, "positions_angstrom": {"Al": [[2.268, 2.646, 4.475], [6.01, 7.813, 8.051], [4.285, 3.278, 8.791], [4.304, 1.554, 6.765], [2.834, 8.784, 7.15]], "Ga": [[2.163, 5.823, 8.002], [8.686, 2.047, 2.136], [1.137, 2.906, 8.608], [3.521, 10.361, 4.839], [9.182, 9.45, 2.685]], "O": [[3.223, 10.15, 3.019], [8.455, 10.272, 5.787], [2.766, 8.671, 5.289], [0.601, 5.678, 1.713], [3.241, 0.052, 6.917], [8.754, 2.536, 5.584], [1.821, 3.788, 3.143], [5.713, 3.784, 9.805], [1.149, 1.319, 4.497], [8.782, 5.947, 3.45], [9.448, 7.367, 5.9], [1.268, 6.329, 4.09], [1.042, 1.1, 9.383], [6.462, 6.84, 6.531], [1.481, 6.622, 9.704], [8.829, 0.667, 3.329], [5.246, 9.466, 4.802], [5.834, 10.451, 2.322], [4.031, 7.507, 0.091], [8.641, 6.783, 0.986], [4.186, 7.365, 3.244], [7.797, 8.608, 3.467], [9.377, 7.496, 9.102], [3.83, 10.286, 0.448], [6.368, 7.939, 1.327], [6.627, 2.052, 4.177], [6.423, 4.289, 5.089], [9.015, 10.3, 8.885], [4.187, 4.789, 3.864], [2.855, 2.424, 8.004], [1.617, 7.355, 7.066], [6.451, 6.673, 9.354], [5.029, 3.265, 7.004], [2.465, 3.824, 5.761], [6.114, 9.214, 9.463], [0.384, 9.672, 6.458], [0.663, 4.674, 7.867], [8.927, 9.616, 0.882], [3.745, 6.066, 6.215], [9.612, 3.471, 2.719], [0.059, 2.215, 7.196], [3.591, 2.302, 10.381], [6.433, 6.582, 4.087], [8.929, 4.433, 9.819], [7.59, 2.247, 8.004], [4.893, 1.209, 8.511], [2.342, 8.088, 1.783], [1.045, 3.766, 10.294], [6.806, 1.082, 10.197], [6.227, 5.327, 1.721], [3.667, 5.022, 8.839], [4.398, 2.611, 2.293], [10.091, 4.759, 5.22], [0.923, 9.511, 0.438], [3.755, 1.711, 5.006], [4.506, 8.231, 7.28], [9.287, 1.794, 0.371], [7.376, 8.871, 7.532], [1.379, 1.244, 1.689], [3.386, 4.963, 1.139], [6.091, 0.96, 6.321], [2.442, 9.114, 8.865], [0.362, 9.218, 3.431], [7.017, 2.712, 1.581], [8.115, 4.587, 6.985]], "Ti": [[4.121, 4.436, 5.703], [2.246, 8.084, 10.408], [1.606, 10.042, 2.185], [10.115, 0.287, 10.271], [7.006, 2.776, 6.089], [9.782, 3.913, 6.715], [10.376, 4.931, 3.286], [7.351, 6.841, 2.488]], "Zr": [[5.263, 1.304, 0.983], [3.017, 0.539, 9.156], [4.919, 7.474, 5.258], [2.241, 3.121, 1.2], [7.779, 8.267, 10.279], [5.852, 3.738, 3.081], [5.078, 5.708, 10.485], [10.127, 0.936, 5.635], [6.926, 0.037, 4.407], [10.161, 5.81, 10.392], [2.745, 6.002, 2.721], [7.605, 2.995, 9.884], [9.338, 8.725, 7.419], [4.551, 8.83, 1.823], [0.824, 7.901, 5.16], [7.914, 5.951, 5.432], [6.806, 0.29, 8.281]]}}, "run_times": ["melt and quench on the learned potential PET-MAD-S 1.6 (with VASP's single points, to correct its pressure), 6 runs (97 to 102 atoms): 3,524 to 3,855 s each on 4 vCPUs (Intel Xeon).", "r²SCAN+rVV10 relaxation in VASP, 6 runs (97 to 102 atoms): 532 to 3,215 s each on 16 vCPUs (AMD EPYC, Intel Xeon).", "r²SCAN response to a field in VASP, 4 runs (97 to 102 atoms): 1,724 to 2,338 s each on 16 vCPUs (AMD EPYC).", "r²SCAN+rVV10 force constants in VASP, 4 runs (97 to 102 atoms): 930 to 1,787 s each on 16 vCPUs (AMD EPYC, Intel Xeon).", "r²SCAN+rVV10 elastic constants in VASP, 6 runs (97 to 102 atoms): 1,535 to 2,420 s each on 16 vCPUs (AMD EPYC, Intel Xeon).", "HSE06 levels in VASP, 4 runs (97 to 102 atoms): 256 to 331 s each on 16 vCPUs (AMD EPYC, Intel Xeon).", "r²SCAN optical spectrum in VASP, 4 runs (97 to 102 atoms): 785 to 1,110 s each on 16 vCPUs (AMD EPYC)."]}